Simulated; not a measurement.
{"formula": "C12H18", "space_group": "P-1", "property": "large polarons", "method": {"name": "r²SCAN+rVV10, by Fröhlich's model and Feynman's solution of it, from the band masses, the Born charges and the vibrations at Γ, with the response to a field in r²SCAN", "program": "dft", "known_error": "In our tests on six simple semiconductors and halides, the electrons' coupling lay within 20% of the value that follows from measurements in five (listed by Devreese, arXiv:cond-mat/0004497) and was half of it in CuCl (whose measured phonon we took from memory), and holes, edges of d or f bands and compounds of Pb, Bi or Po weren't tested."}, "notes": ["Masses are in electron masses, at the polar phonons' energy from each band edge, and α is the Fröhlich coupling. The model leaves out short-range forces, which can trap a carrier whatever its α.", "Here k is in the reciprocal vectors of the cell that is given.", "The remaining notes are on the crystal's structure and ground state.", "In a crystal of molecules, the gap in r²SCAN+rVV10 was typically 35 to 45% narrower than by G₀W₀ in our tests."], "values": {"electron_frohlich_coupling": null, "electron_polaron_binding_meV": null, "electron_polaron_mass_m_e": null, "hole_frohlich_coupling": 0.314, "hole_polaron_binding_meV": 16, "hole_polaron_mass_m_e": 2.0, "mean_longitudinal_polar_phonon_meV": 49}, "structure": {"cell": {"a": 5.17, "b": 5.977, "c": 7.946, "alpha": 104.52, "beta": 100.06, "gamma": 101.01}, "sites": [["C", "2i", 0.0669, 0.118, 0.1841], ["C", "2i", 0.1201, 0.8156, 0.9326], ["C", "2i", 0.1518, 0.2557, 0.3798], ["C", "2i", 0.1816, 0.9296, 0.117], ["C", "2i", 0.2626, 0.6276, 0.8615], ["C", "2i", 0.3672, 0.8451, 0.242], ["H", "2i", 0.02, 0.1857, 0.4587], ["H", "2i", 0.1474, 0.4418, 0.3992], ["H", "2i", 0.1644, 0.4509, 0.8672], ["H", "2i", 0.271, 0.6114, 0.723], ["H", "2i", 0.3574, 0.2532, 0.4391], ["H", "2i", 0.324, 0.882, 0.3743], ["H", "2i", 0.3441, 0.6532, 0.1922], ["H", "2i", 0.4712, 0.6727, 0.9389], ["H", "2i", 0.4185, 0.0701, 0.7418]], "relaxed_in": "r²SCAN+rVV10", "starting_structure": "a measured one from the Crystallography Open Database"}, "ground_state": {"method": "r²SCAN+rVV10", "program": "dft", "energy_above_hull_meV_per_atom": 66, "magnetic_order": "none"}, "notes_on_the_results": {"notes": ["ε∞ is 2.83 and ε₀ is 2.92, and 1/ε∞ − 1/ε₀, as a mean over directions, is 0.0113. The longitudinal polar modes that screen most lie between 26 and 184 meV. One mean stands for them only roughly.", "Electrons, at the zone-boundary point k = (0, 0.5, −0.5): the conductivity mass is 1.9, and α uses ⟨√m⟩² = 2.1. Summed over the polar modes, α is 0.30, and with a mean phonon of 49 meV the length √(ħ/2mω) is 6.1 Å. The polaron is bound by 14.7 meV, and its mass is 2.0. With the band's anisotropy, the coupling adds to the polaron's mass, to first order, as α = 0.37 would in a round band. By direction and band, the masses run from about 0.83 to 4.9 or more, so one mass stands for them only roughly. None of these numbers for the electrons counts as a value, since in r²SCAN+rVV10 another valley at a point near k = (0.48, 0.09, 0), or a flat stretch of the band, lies within 0.05 eV of their edge, and the model leaves that out.", "Holes, at Γ: the conductivity mass is 1.8, and α uses ⟨√m⟩² = 2.5. Summed over the polar modes, α is 0.31, and with a mean phonon of 50 meV the length √(ħ/2mω) is 5.5 Å. That is only a few atomic spacings, so the model's values are rough. The polaron is bound by 15.7 meV, and its mass is 2.0. With the band's anisotropy, the coupling adds to the polaron's mass, to first order, as α = 0.46 would in a round band. By direction and band, the masses run from about 0.69 to 17 or more, so one mass stands for them only roughly. Another valley at a point near k = (0.5, −0.5, 0.5), 0.09 eV further from the gap, is left out.", "Each band within 0.12 eV of an edge is calculated out to 0.4 Å⁻¹ from it, and interpolated smoothly between the calculated directions. The conductivity mass is from the carriers' mean squared speed in those bands, by Boltzmann's weights. Their kT is set to two fifths of the phonons' energy, so that a parabolic band's current would be carried at that energy.", "For the coupling and the range of masses, a band is taken as a parabola in each direction, which understates α and the polaron's mass where it flattens further out. Where it doesn't reach the phonons' energy, the parabola is fitted where it comes nearest to that, and is rough. In the coupling, a split-off band counts by its Boltzmann factor at 300 K, or is left out if it's over 0.04 eV away and flat in some direction. A polaron's mass is the conductivity mass times the factor that Feynman's whole solution gives for the ellipsoid that best fits its band.", "The remaining notes are on the crystal's structure and ground state.", "Its volume ends 7% smaller than in the measured structure from which it began. The calculation leaves out thermal and zero-point expansion."]}, "run_times": {"this_property": ["r²SCAN+rVV10 finite-difference Γ-point phonons with their ground state (30 atoms, 48 k-points): 2.4 min on 16 vCPUs (AMD EPYC).", "r²SCAN DFPT permittivity and Born charges with their ground state (30 atoms, 48 k-points, further k-points of its own for the field's response): 14 s on 16 vCPUs (Intel Xeon).", "r²SCAN+rVV10 single point with band energies, 8 runs (30 atoms, 48 k-points): from 4 s (bands at 1 k-point) to 18 s (bands at 189 k-points) on 16 vCPUs, summing to 66 s.", "r²SCAN+rVV10 single point with band energies (30 atoms, 48 k-points, bands at 190 k-points): 16 s on 4 vCPUs (Intel Xeon).", "Together these used 61 vCPU-minutes."]}}